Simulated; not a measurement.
{"formula": "GdIrI6", "space_group": "C2", "property": "relaxed structure and formation energy", "method": {"name": "r²SCAN+rVV10", "program": "our DFT code", "known_error": "On layered crystals in our tests, it missed measured formation enthalpies by 0.08 eV per atom and volumes by 1.9% on average. Its competing phases and elements may have used any of our builds. Put on one zero, their energies agreed within 0.13 meV per atom in nine of ten, but about one magnetic run in fifty ended in another state."}, "notes": ["A learned potential took the relaxation's first steps, and DFT finished it. No distortion of lower symmetry was looked for, except any that an order of spins or orbitals brings, so the crystal may be unstable against one.", "The values with spin–orbit coupling rest on a further run, with no atom moved and the spins started along c. All the others leave it out. In our tests on six compounds, our DFT code and VASP differed by 0.01 eV per atom on average in the coupling's effect on the formation energy.", "The hull is built from a list of measured and predicted phases of these elements, in the same method. Most of those were relaxed by a learned potential and then loosely by DFT, which in a few left the potential's cell as it was.", "In our tests the cohesive energies of 22 transition metals missed by 0.4 eV per atom on average, and a compound carries its elements' errors in proportion.", "A label such as I1 counts that element's sites, in the structure's order.", "Through its 6 I, Gd shares edges with 3 Ir. Through its 6 I, Ir shares edges with 3 Gd.", "Our list of phases has no other structure of this formula, so none was compared.", "The gap of a halide in r²SCAN+rVV10 is typically 25 to 35% too narrow, by our tests.", "With spin–orbit coupling a gap in r²SCAN+rVV10 is usually too narrow, so it needn't be nearer the real one than the gap without.", "r²SCAN+rVV10 can choose the wrong magnetic order, or give one to a crystal that really has none."], "caution": "Some of these results are doubtful; see the notes after them.", "values": {"formation_energy_eV_per_atom": -0.834, "energy_above_hull_meV_per_atom": 61, "cohesive_energy_eV_per_atom": 3.41, "band_gap_eV": 1.65, "gap_is_direct": false, "least_direct_gap_eV": 1.83, "density_g_per_cm3": 6.13, "volume_Å3_per_atom": 37.62, "magnetic_order": "ferromagnetic", "kind_of_order_is_decided_in_this_method": false, "net_moment_μB_per_formula_unit": 7.0, "formation_energy_with_spin_orbit_eV_per_atom": -0.813, "band_gap_with_spin_orbit_eV": 1.52, "dimensions_of_bonding": 2, "is_polar": true, "nearest_neighbours_Å": {"Ir–I": 2.7, "Gd–I": 3.02}, "neighbours": {"Gd": "6 I (2 at 3.02, 2 at 3.03 and 2 at 3.05 Å) [GdI₆ octahedron, angles 81 to 94°]", "Ir": "6 I (2 at 2.70 and 4 at 2.71 Å) [IrI₆ octahedron, angles 87 to 95°]", "I1": "1 Ir at 2.71 Å and 1 Gd at 3.03 Å", "I2": "1 Ir at 2.71 Å and 1 Gd at 3.05 Å", "I3": "1 Ir at 2.70 Å and 1 Gd at 3.02 Å"}, "lowest_mixture_of_other_formulas": [{"formula": "GdI3", "space_group": "R-3", "share_of_atoms": 0.5, "formation_energy_eV_per_atom": -1.594, "structure_is_by_analogy": true}, {"formula": "IrI3", "space_group": "C2/m", "share_of_atoms": 0.5, "formation_energy_eV_per_atom": -0.197, "structure_is_from": "the Materials Project"}], "energy_above_that_mixture_meV_per_atom": 61}, "structure": {"cell": {"a": 7.178, "b": 12.38, "c": 7.165, "beta": 109.02}, "sites": [["Gd", "2a", 0, 0, 0], ["Ir", "2a", 0, 0.6678, 0], ["I", "4c", 0.2348, 0.8157, 0.2449], ["I", "4c", 0.2214, 0.5146, 0.2413], ["I", "4c", 0.2256, 0.6727, 0.7635]], "relaxed_in": "r²SCAN+rVV10", "before_relaxation": {"source": "a calculated one from the Open Quantum Materials Database", "space_group": "C2", "cell": {"a": 7.372, "b": 12.746, "c": 7.553, "beta": 108.42}, "sites": [["Gd", "2a", 0, 0, 0], ["Ir", "2a", 0, 0.668, 0], ["I", "4c", 0.2174, 0.8158, 0.2297], ["I", "4c", 0.2225, 0.5204, 0.2263], ["I", "4c", 0.2247, 0.667, 0.7773]]}}, "notes_on_the_results": {"notes": ["Another state ties with parallel spins, which are shown by convention.", "The strongest bonds, judged by their lengths, form layers, and the shortest contact between those is I–I at 4.10 Å.", "The formation energy is relative to ferromagnetic hcp Gd, fcc Ir and solid I₂.", "The magnetic order is undecided, since the lowest states are too close to rank with confidence. The spins lie 7.2 Å or more apart and hardly couple, so they would be paramagnetic at all but the lowest temperatures.", "The band gap runs from the top of the valence bands at a point near k = (0.49, 0, −0.52) in the majority spin to the bottom of the conduction bands at the zone-boundary point k = (0, 1, 0.5) in the other. The least direct gap within one spin lies at a point near k = (0.42, 0, −0.42). Here k is in the reciprocal axes of the conventional cell."]}, "run_times": {"relaxation_and_ground_state": ["The learned potential PET-OMat, first guess at the structure, which DFT may not use (8 atoms): 7 s on 4 vCPUs (Intel Xeon).", "Our DFT code, r²SCAN+rVV10 single point, 7 runs (spin-polarised): from 26 s (8 atoms, 32 k-points, light settings) to 51 s (16 atoms, 16 k-points, light settings) on 4 vCPUs (Intel Xeon), summing to 3.8 min.", "Our DFT code, r²SCAN+rVV10 single point, 4 runs (16 atoms, spin-polarised, light settings): from 14 s (18 k-points) to 20 s (21 k-points) on 16 vCPUs (Intel Xeon), summing to 72 s.", "Our DFT code, r²SCAN+rVV10 relaxation, 5 runs (spin-polarised): from 24 s (8 atoms, 32 k-points, 4 steps) to 81 s (8 atoms, 160 k-points, 4 steps) on 16 vCPUs (Intel Xeon), summing to 4.6 min.", "Our DFT code, r²SCAN+rVV10 single point with band energies, 3 runs (8 atoms, 160 k-points, spin-polarised): from 27 s (bands at 44 k-points) to 52 s (bands at 60 k-points) on 16 vCPUs (Intel Xeon), summing to 2.0 min.", "Our DFT code, r²SCAN+rVV10 single point with band energies (8 atoms, 3×3×3 k-mesh, bands at 12 k-points, spin-polarised): 35 s on 4 vCPUs (Intel Xeon).", "Our DFT code, r²SCAN+rVV10+SOC single point with band energies, 2 runs (8 atoms, 3×3×3 k-mesh): 37 s (bands at 12 k-points) and 38 s (with a search for the band edges over many further k-points) on 16 vCPUs (Intel Xeon).", "Together these used 2.7 vCPU-hours."]}}